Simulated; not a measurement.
{"material": "amorphous Al₀.₉Zn₀.₁O₁.₂₄N₀.₁₄ on 4H-SiC", "family": "amorphous insulators on GaN and silicon carbide", "design": {"channel": "4H-SiC", "host": "Al", "guest": "Zn", "share": 0.1, "nitrogen": 0.1}, "what": "band alignment of amorphous Al₀.₉Zn₀.₁O₁.₂₄N₀.₁₄ on 4H-SiC(0001)", "method": "The line-up is the mean of 10 stacks in r²SCAN, and the insulator's edges are the median of 6 vibrating cells in dielectric-dependent PBE0. All were quenched with the learned potential PET-MAD. The channel's edges are HSE06's, with spin–orbit coupling. The code is our DFT code, but for the channel's lattice and spin–orbit shift and the permittivity, which are VASP's. The interfaces are abrupt, with no interlayer. A stack has a gap if r²SCAN gives it over 0.3 eV at its one k-point. The others are averaged in, and the barriers are unsound if they are the majority. The optical permittivity is from r²SCAN in VASP.", "check_against_measurements": {"summary": "Barriers for holes were compared with 18 photoemission values from three groups, mostly of simple oxides on GaN. A change of insulator within one group's values was 0.63 eV off, against 1.03 eV for predicting no change, but among the metal oxides alone it was hardly better than predicting no change. Barriers for electrons failed the same check (1.6 eV off, no better than no change), and oxynitrides, the interface's own dipole and the other properties are unchecked.", "properties": {"barrier for holes": {"bar": "missed, with an error in a change of 0.63 eV, where 0.5 was allowed and predicting no change gives 1.03", "least_change_taken_as_resolved": "0.65 eV"}}, "failed": {"barrier for electrons": "an error in a change of 1.63 eV, against a bar of 0.50 and 1.60 for predicting no change"}}, "known_limit": "Against 12 measured cases on GaN and SiC, ten of this method's conduction edges were within about 0.8 eV, as often high as low. MgO's was about 3 eV too low, and that of an oxide of Al and Ti 1.5 eV too high. So a change in the barrier for electrons between insulators was no better than predicting none.", "caveats": ["By our own rule, a cell is partly crystallised if its cations' strongest Bragg peak is over half a perfect crystal's. Glassy ones have 0.15 to 0.4 of it, and some lie between.", "The hybrid's gaps of these glasses can miss those of real films by about 2 eV either way. Silica's is 9.9 eV against a measured 8.9 (Afanas'ev and Stesmans, 2000), and MgO's barriers on GaN are 2.3 eV for holes and 0.1 for electrons, against a measured 1.2 and 2.8 (Supardan and colleagues, 2019)."], "against_photoemission": "This very pair wasn't compared. In the check's Al₂O₃ on 4H-SiC, the insulator's conduction edge over the channel's valence edge is 0.82 eV below one group's measured value, and the barrier for holes is 0.71 eV above one group's measured value. Nitrogen moves the valence edge, and this design may miss by another amount.", "percent_of_stacks_with_a_gap": 90.0, "channel_gap_ev": 3.137, "values": {"electron_barrier_ev": 0.746, "hole_barrier_ev": 2.136, "insulator_gap_ev": 6.019}, "standard_errors_of_sampling": {"electron_barrier_ev": 0.115, "hole_barrier_ev": 0.167, "insulator_gap_ev": 0.129}, "partly_crystallised_but_counted_with_the_rest": {"stacks": "0 of 10", "cells_of_the_glass": "0 of 6"}, "definitions": "The barrier for holes is the channel's valence edge less the insulator's, and that for electrons is the insulator's conduction edge less the channel's. By our own rule, the glass's valence edge passes over one filled level for every 20 anions, which in oxides usually puts it 0.2 to 0.7 eV under the highest, and with nitrogen can put it further. Its conduction edge passes over up to as many empty levels that are spread over fewer than ten atoms.", "run_times": ["r²SCAN and HSE06 on the channel's crystal in our DFT code (8 atoms): 8 s on 16 vCPUs (Intel Xeon).", "melt, quench and vibrations of the glass with PET-MAD, 6 runs (124 atoms): 5,205 to 5,623 s each on 4 vCPUs (AMD EPYC).", "r²SCAN relaxation of the glass in our DFT code, 6 runs (124 atoms): 163 to 398 s each on 16 vCPUs (Intel Xeon).", "levels of the glass in our DFT code, once with HSE06 and twice with dielectric-dependent PBE0, 6 runs (124 atoms): 211 to 761 s each on 16 vCPUs (Intel Xeon).", "melt and quench of the insulator on the channel with PET-MAD, 10 runs (296 atoms): 1,237 to 4,308 s each on 16 vCPUs (AMD EPYC).", "r²SCAN relaxation of the stack in our DFT code, 10 runs (392 atoms): 179 to 520 s each on 16 vCPUs (Intel Xeon)."]}